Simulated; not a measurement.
{"title": "Si₃H₈(g) → Si₂H₅* + SiH₃*, at the two atoms of one dimer (bare Si and bare Ge) on otherwise H-covered Si(001)-2×1", "sort": "dissociative adsorption", "process": "epitaxy on Si from the vapour, or its doping, pretreatment or contamination", "equation": "Si₃H₈(g) → Si₂H₅* + SiH₃*", "surface": "H-covered Si(001)-2×1: rows of dimers, eight to a cell. Each dangling bond bears H, except at the reacting site. The site is the two atoms of one dimer (Si and Ge), which are bare. What it costs to uncover a site isn't counted. In the equation, * marks a group on the surface.", "molecules": ["trisilane"], "series": [{"series": "dissociative adsorption, as the reaction changes (crystal: Si; face: (001)-2×1; cover of the other sites: H; at the two atoms of one dimer (bare Si and bare Ge))", "what_changes": "the reaction", "here": "Si₃H₈(g) → Si₂H₅* + SiH₃*"}, {"series": "dissociative adsorption, as the site's atoms change (reaction: Si₃H₈(g) → Si₂H₅* + SiH₃*; crystal: Si; face: (001)-2×1; cover of the other sites: H; site: the two atoms of one dimer)", "what_changes": "the site's atoms", "here": "at the two atoms of one dimer (bare Si and bare Ge)"}, {"series": "dissociative adsorption, as the site changes (reaction: Si₃H₈(g) → Si₂H₅* + SiH₃*; crystal: Si; face: (001)-2×1; cover of the other sites: H; site's atoms: Si and Ge)", "what_changes": "the site", "here": "at the two atoms of one dimer (bare Si and bare Ge)"}], "method": {"slab": "The slab has 7 atomic layers, and was built at the bulk's r²SCAN+rVV10 lattice constants. Its lowest two layers are held, as is the underside's ending of H. The top's reconstruction and cover were chosen, and weren't tested against others. For this record DFT relaxed all but the 64 held atoms of the slab's 158 (GeSi₁₁₁H₄₆), in a periodic cell of 15.37 by 15.37 Å at 90° (2.36 nm²) that is 27.5 Å high.", "dft": "Plane-wave PAW DFT in our DFT code, with a cutoff of 510 eV (around which the plane waves fade out), the single k-point (0.25, 0.25), Gaussian smearing of 0.02 eV and a dipole correction. Each gas is one molecule in a box, at the same cutoff. Structures were converged on r²SCAN+rVV10's own forces, to 0.03 eV/Å unless a doubt says otherwise, by our optimiser, in which a learned potential only chooses the next point. Each energy is then a single point with a search for lower electronic states, magnetic ones included. The values in HSE06-D3(BJ), rev-vdW-DF2, RPBE and ωB97M-V are such single points on r²SCAN+rVV10's structures, and not those methods' own minima or saddles. RPBE has no dispersion term, so can put a state that dispersion binds, as it does a large adsorbed molecule, far too high.", "search": "Paths were searched with the potential PET-MAD (PET-MAD-S 1.6, learned from r²SCAN without spin), with D3(BJ) added. From 2 choices of reacting atoms it relaxed 112 poses with the bonds half made, tried to climb from 18 of them to saddles, and drove the bonds from 10 other starts, and found 11 paths, repeats included. The choices were of these sorts: Si₂H₅ goes to the Si atom and SiH₃ to the Ge atom; Si₂H₅ goes to the Ge atom and SiH₃ to the Si atom. 4 of the lowest paths were then tried in DFT. The record gives one that runs downhill from the gas if there is one, and otherwise the lowest, preferring those without side reactions. Each saddle has a negative curvature in DFT, and was followed down on both sides. A lower path, or another reaction altogether, may exist. Any barrier between the gas and the path's start wasn't searched for in DFT.", "zero_point_terms": "They are harmonic, from the vibrations of 17 atoms at and around the reacting bonds, with all the others held. Each is for r²SCAN+rVV10's own states, and needn't suit a method whose value is between others.", "warnings": "The optimiser's points go through the program's interface for dynamics, which can warn of a trajectory's energy whenever the search jumps to an unrelated structure. A real change of electronic state at a given structure shows against its single point, and is then listed as a doubt."}, "known_errors": ["This sort of step missed our check against measurements. Against 3 measured activation energies of hydrides' and HCl's sticking on Si(001) and Ge(001), with zero-point terms added and the lowest of our mechanisms for each, r²SCAN+rVV10 was off by 0.33 eV on average (98% of their mean size), and too low in each. On the same structures the error was 0.26 eV (77%) in HSE06-D3(BJ), 0.21 eV (62%) in rev-vdW-DF2, 0.19 eV (57%) in RPBE. An apparent activation energy of sticking is only a rough measure of the saddle's energy from the gas.", "In 94 random steps of this kind, a second search with two to four times the tries found a path more than 0.1 eV lower, or one with no barrier, in 6, where barriers averaged 1.0 eV. Six slower ones hadn't ended, and neither search can find a mechanism that wasn't among its routes.", "On our structures, mostly of non-metals, VASP's single points repeated 133 of r²SCAN+rVV10's barriers to 0.008 eV on average (1% of their mean size), and 159 reaction energies to 0.012 eV (1%). A finer k-mesh moved such values by under 0.01 eV on average (under 1%), and by 0.17 eV at most.", "Energies are electronic ones, extrapolated to no smearing, with no zero-point, thermal or entropy terms and no spin–orbit coupling. They hold for this slab and coverage, and the slab's size wasn't varied for this case."], "reacting_bonds": {"site_and_mechanism": "Si₂H₅ goes to the Ge atom and SiH₃ to the Si atom", "bonds_to_form": ["Si159–Ge12", "Si160–Si11"], "bonds_to_break": ["Si159–Si160"]}, "outcome": "One saddle was found on the path.", "values": [{"quantity": "barrier", "definition": "The energy of the saddle less that of the path's start.", "eV": {"r²SCAN+rVV10": 0.39, "HSE06-D3(BJ)": 0.3, "rev-vdW-DF2": 0.37, "RPBE": 0.67, "ωB97M-V": 0.37}, "agreement": "The slab's 4 methods with dispersion span 0.09 eV, or 23% of r²SCAN+rVV10's value.", "zero_point_term_to_add_eV": {"r²SCAN+rVV10": 0.01}}, {"quantity": "saddle's energy from the gas", "definition": "The energy of the saddle less that of the reactants apart. It's negative where the saddle lies below the gas's level.", "eV": {"r²SCAN+rVV10": -0.22, "HSE06-D3(BJ)": -0.53, "rev-vdW-DF2": -0.21, "RPBE": 0.87, "ωB97M-V": -0.39}, "agreement": "The slab's 4 methods with dispersion agree on the sign, and span 0.32 eV, or 145% of r²SCAN+rVV10's value. RPBE, without dispersion, has the opposite sign to r²SCAN+rVV10.", "zero_point_term_to_add_eV": {"r²SCAN+rVV10": 0.03}}, {"quantity": "reverse barrier", "definition": "The energy of the saddle less that of the path's end.", "eV": {"r²SCAN+rVV10": 2.3, "HSE06-D3(BJ)": 2.26, "rev-vdW-DF2": 2.08, "RPBE": 2.3, "ωB97M-V": 2.33}, "agreement": "The slab's 4 methods with dispersion span 0.25 eV, or 11% of r²SCAN+rVV10's value.", "zero_point_term_to_add_eV": {"r²SCAN+rVV10": -0.01}}, {"quantity": "largest rise", "definition": "Each method's own largest rise from one state to a later one, between the reactants and the products, among the states that it calculated. In r²SCAN+rVV10 it's from the path's start to the saddle.", "eV": {"r²SCAN+rVV10": 0.39, "HSE06-D3(BJ)": 0.3, "rev-vdW-DF2": 0.37, "RPBE": 0.87, "ωB97M-V": 0.37}, "agreement": "The slab's 4 methods with dispersion span 0.09 eV, or 23% of r²SCAN+rVV10's value.", "zero_point_term_to_add_eV": {"r²SCAN+rVV10": 0.01}}, {"quantity": "adsorption energy", "definition": "The energy of the path's start less that of the reactants apart. It's negative where the gas binds, before it reacts. Only places near the reacting sites were searched.", "eV": {"r²SCAN+rVV10": -0.61, "HSE06-D3(BJ)": -0.82, "rev-vdW-DF2": -0.59, "RPBE": 0.2, "ωB97M-V": -0.76}, "agreement": "The slab's 4 methods with dispersion agree on the sign, and span 0.23 eV, or 38% of r²SCAN+rVV10's value. RPBE, without dispersion, has the opposite sign to r²SCAN+rVV10.", "zero_point_term_to_add_eV": {"r²SCAN+rVV10": 0.03}}, {"quantity": "reaction energy", "definition": "The energy of the path's end less that of the reactants apart. It's negative where the step releases energy. The product is the minimum in which this path ends, and may not be the lowest.", "eV": {"r²SCAN+rVV10": -2.52, "HSE06-D3(BJ)": -2.79, "rev-vdW-DF2": -2.29, "RPBE": -1.43, "ωB97M-V": -2.72}, "agreement": "The slab's 4 methods with dispersion agree on the sign, and span 0.50 eV, or 20% of r²SCAN+rVV10's value. RPBE, without dispersion, has the same sign as r²SCAN+rVV10.", "zero_point_term_to_add_eV": {"r²SCAN+rVV10": 0.05}}], "rate_constants": {"about": "log₁₀ of rates in s⁻¹ over one saddle at one site, by harmonic transition-state theory. Each takes its method's energies, and r²SCAN+rVV10's quantum vibrations of the atoms that the zero-point terms cover, with those under 50 cm⁻¹ raised to that. The spread is that of the methods with dispersion. It isn't the whole error, since tunnelling, other paths, anharmonic motion and the other atoms' entropy are left out. None is given where a barrier is too low for the theory, or from a molecule that the method binds by under 3kT. They haven't been checked against measurements, and aren't rates of growth or etching.", "tables": [{"of": "From the gas over the saddle. It's for a free site and an ideal gas at 1 Torr, and holds while adsorbed molecules mostly desorb again. None is given where they would mostly fill the site.", "rates": [{"celsius": 400, "log10_per_second": {"r²SCAN+rVV10": 1.3, "HSE06-D3(BJ)": 3.6, "rev-vdW-DF2": 1.2, "RPBE": -6.9, "ωB97M-V": 2.6}, "spread_in_decades": 2.4}, {"celsius": 600, "log10_per_second": {"r²SCAN+rVV10": 1.1, "HSE06-D3(BJ)": 2.9, "rev-vdW-DF2": 1.1, "RPBE": -5.2, "ωB97M-V": 2.1}, "spread_in_decades": 1.8}, {"celsius": 800, "log10_per_second": {"r²SCAN+rVV10": 1.1, "HSE06-D3(BJ)": 2.5, "rev-vdW-DF2": 1.0, "RPBE": -4.1, "ωB97M-V": 1.8}, "spread_in_decades": 1.5}, {"celsius": 1000, "log10_per_second": {"r²SCAN+rVV10": 1.0, "HSE06-D3(BJ)": 2.2, "rev-vdW-DF2": 1.0, "RPBE": -3.3, "ωB97M-V": 1.7}, "spread_in_decades": 1.2}]}, {"of": "From the path's start over the saddle. The molecule can desorb instead, so this doesn't rank gases by how readily they react.", "rates": [{"celsius": 400, "log10_per_second": {"r²SCAN+rVV10": 9.4, "HSE06-D3(BJ)": 10.1, "rev-vdW-DF2": 9.5, "RPBE": null, "ωB97M-V": 9.5}, "spread_in_decades": 0.7}, {"celsius": 600, "log10_per_second": {"r²SCAN+rVV10": 10.1, "HSE06-D3(BJ)": 10.6, "rev-vdW-DF2": 10.2, "RPBE": null, "ωB97M-V": 10.2}, "spread_in_decades": 0.5}, {"celsius": 800, "log10_per_second": {"r²SCAN+rVV10": 10.5, "HSE06-D3(BJ)": 10.9, "rev-vdW-DF2": 10.6, "RPBE": null, "ωB97M-V": 10.6}, "spread_in_decades": 0.4}, {"celsius": 1000, "log10_per_second": {"r²SCAN+rVV10": 10.8, "HSE06-D3(BJ)": 11.2, "rev-vdW-DF2": 10.9, "RPBE": null, "ωB97M-V": 10.9}, "spread_in_decades": 0.4}]}, {"of": "Backwards from the path's end over the saddle.", "rates": [{"celsius": 400, "log10_per_second": {"r²SCAN+rVV10": -4.9, "HSE06-D3(BJ)": -4.6, "rev-vdW-DF2": -3.2, "RPBE": -4.9, "ωB97M-V": -5.1}, "spread_in_decades": 1.9}, {"celsius": 600, "log10_per_second": {"r²SCAN+rVV10": -0.9, "HSE06-D3(BJ)": -0.7, "rev-vdW-DF2": 0.3, "RPBE": -0.9, "ωB97M-V": -1.1}, "spread_in_decades": 1.4}, {"celsius": 800, "log10_per_second": {"r²SCAN+rVV10": 1.5, "HSE06-D3(BJ)": 1.7, "rev-vdW-DF2": 2.6, "RPBE": 1.5, "ωB97M-V": 1.4}, "spread_in_decades": 1.2}, {"celsius": 1000, "log10_per_second": {"r²SCAN+rVV10": 3.2, "HSE06-D3(BJ)": 3.4, "rev-vdW-DF2": 4.1, "RPBE": 3.2, "ωB97M-V": 3.1}, "spread_in_decades": 1.0}]}]}, "notes": ["HSE06-D3(BJ)'s values are less sure, since the program warned of the surface before the step (dispersion reference change)."], "states": {"about": "All of these are r²SCAN+rVV10's, unless a key names another method. An atom's number is its place in the cell, and a bonded neighbour is any atom within about 1.3 times the sum of the covalent radii, which at a saddle can be a mere contact. Energies count from the surface before the step, with any arriving gas far away. An imaginary wavenumber is from DFT's curvature along a direction that the optimiser's model gave, so its size is a lower limit. Stiff vibrations are the harmonic ones above 1300 cm⁻¹, of the atoms around the reacting bonds alone. Bader's charges are left out where their basins were doubtful, and on a slab with covalent bonds between like atoms, where their signs can mislead. Löwdin's are on another scale, and are too positive by the electrons that their orbitals miss, as their mean shows. A slab's gap and edges are those of the whole thin slab at its k-points, surface states and underside included, so they aren't the material's own. Those points omit Γ, so they can overstate even the slab's gap, and serve only to compare states. Where a molecule has no bound empty level, its LUMO is a state of its box. The dipole is the whole cell's, and is positive where its positive end is on top.", "in_order": [{"state": "the surface before the step", "is": "a minimum", "bonded_neighbours_Å": {"Si11": "Si23 2.33, Si27 2.33, Ge12 2.40", "Ge12": "Si11 2.40, Si24 2.46, Si28 2.46"}, "loewdin_charges_e": {"Si11": 0.26, "Ge12": -0.19, "mean of all atoms": 0.04}, "gap_eV": {"r²SCAN+rVV10": 1.22, "HSE06-D3(BJ)": 1.63}, "band_edges_from_the_vacuum_eV": {"r²SCAN+rVV10": {"highest_filled": -5.27, "lowest_empty": -4.05}, "HSE06-D3(BJ)": {"highest_filled": -5.46, "lowest_empty": -3.83}}, "dipole_e_Å": 0.15}, {"state": "the arriving gas", "is": "a molecule of Si₃H₈", "lengths_Å": {"Si159–Si160": 2.34}, "stiff_vibrations_per_cm": [2191, 2198, 2209, 2213, 2217, 2218, 2220, 2222], "bonded_neighbours_Å": {"Si159": "H169 1.49, H168 1.49, Si160 2.34, Si164 2.34", "Si160": "H161 1.48, H163 1.49, H162 1.49, Si159 2.34"}, "loewdin_charges_e": {"Si159": 0.24, "Si160": 0.4, "mean of all atoms": 0.05}, "homo_lumo_gap_eV": {"r²SCAN+rVV10": 6.35, "HSE06-D3(BJ)": 6.88}}, {"state": "the path's start", "is": "a minimum", "energy_eV": -0.61, "lengths_Å": {"Si159–Ge12": 3.79, "Si160–Si11": 3.08, "Si159–Si160": 2.33}, "stiff_vibrations_per_cm": [1834, 2180, 2188, 2206, 2214, 2232, 2236, 2240], "bonded_neighbours_Å": {"Si11": "H161 1.78, Si27 2.34, Si23 2.34, Ge12 2.46", "Ge12": "Si24 2.46, Si11 2.46, Si28 2.46", "Si159": "H168 1.48, H169 1.49, Si160 2.33, Si164 2.34", "Si160": "H163 1.48, H162 1.49, H161 1.56, Si159 2.33"}, "loewdin_charges_e": {"Si11": 0.25, "Ge12": -0.26, "Si159": 0.25, "Si160": 0.48, "mean of all atoms": 0.04}, "gap_eV": {"r²SCAN+rVV10": 1.62, "HSE06-D3(BJ)": 2.05}, "dipole_e_Å": 0.5, "other_bonds_since_the_reactants": "Si11–H161 formed"}, {"state": "the saddle", "is": "a saddle", "energy_eV": -0.22, "lengths_Å": {"Si159–Ge12": 3.32, "Si160–Si11": 2.87, "Si159–Si160": 2.44}, "angles_deg": {"Si160–Si159–Ge12": 113, "Si159–Si160–Si11": 63}, "imaginary_wavenumber_per_cm": 116, "stiff_vibrations_per_cm": [2069, 2188, 2195, 2221, 2227, 2233, 2235, 2253], "bonded_neighbours_Å": {"Si11": "Si27 2.36, Si23 2.36, Si159 2.81, Si160 2.87, Ge12 2.49", "Ge12": "Si24 2.46, Si28 2.46, Si11 2.49", "Si159": "H168 1.48, H169 1.51, Si164 2.33, Si160 2.44, Si11 2.81", "Si160": "H161 1.48, H163 1.48, H162 1.49, Si159 2.44, Si11 2.87"}, "loewdin_charges_e": {"Si11": 0.2, "Ge12": -0.23, "Si159": 0.27, "Si160": 0.44, "mean of all atoms": 0.04}, "gap_eV": {"r²SCAN+rVV10": 1.36, "HSE06-D3(BJ)": 1.79}, "dipole_e_Å": 0.38}, {"state": "the path's end", "is": "a minimum", "energy_eV": -2.52, "lengths_Å": {"Si159–Ge12": 2.39, "Si160–Si11": 2.34, "Si159–Si160": 4.32}, "stiff_vibrations_per_cm": [2174, 2189, 2195, 2201, 2205, 2210, 2212, 2220], "bonded_neighbours_Å": {"Si11": "Si160 2.34, Si23 2.36, Si27 2.36, Ge12 2.46", "Ge12": "Si159 2.39, Si28 2.40, Si24 2.40, Si11 2.46", "Si159": "H169 1.49, H168 1.49, Si164 2.34, Ge12 2.39", "Si160": "H163 1.49, H161 1.49, H162 1.49, Si11 2.34"}, "loewdin_charges_e": {"Si11": 0.04, "Ge12": -0.09, "Si159": 0.27, "Si160": 0.4, "mean of all atoms": 0.04}, "gap_eV": {"r²SCAN+rVV10": 1.98, "HSE06-D3(BJ)": 2.43}, "dipole_e_Å": 0.22}]}, "structures": {"about": "Positions in Å of the reacting groups and the atoms that hold them, with the vacuum along +z. The slab is periodic in its plane, so two bonded atoms may be printed a cell apart. The minima and saddles are r²SCAN+rVV10's.", "the path's start": "Si11 8.64 7.67 14.70; Ge12 11.01 7.69 15.38; Si23 7.80 5.72 13.71; Si24 11.41 5.83 13.81; Si27 7.79 9.64 13.75; Si28 11.41 9.54 13.82; Si159 9.16 8.86 18.48; Si160 7.21 8.25 17.37; H161 7.64 7.39 16.14; H162 6.42 7.24 18.12; H163 6.31 9.29 16.80; Si164 10.27 6.83 18.87; H165 11.74 6.97 18.85; H166 9.85 6.36 20.22; H167 9.83 5.81 17.88; H168 9.91 9.87 17.70; H169 8.72 9.47 19.77", "the saddle": "Si11 8.66 7.70 14.78; Ge12 11.08 7.68 15.36; Si23 7.82 5.75 13.77; Si24 11.42 5.81 13.80; Si27 7.81 9.64 13.74; Si28 11.41 9.55 13.81; Si159 8.63 8.32 17.52; Si160 6.42 7.96 16.56; H161 5.96 7.31 15.32; H162 5.96 7.12 17.70; H163 5.88 9.34 16.62; Si164 9.75 6.48 18.43; H165 11.08 6.90 18.93; H166 8.92 5.99 19.57; H167 9.87 5.40 17.43; H168 9.40 9.51 17.08; H169 7.72 8.85 18.60", "the path's end": "Si11 8.39 7.69 15.01; Ge12 10.84 7.70 15.03; Si23 7.80 5.77 13.77; Si24 11.43 5.75 13.77; Si27 7.80 9.61 13.77; Si28 11.41 9.63 13.73; Si159 11.89 7.98 17.16; Si160 7.58 7.62 17.20; H161 6.12 7.39 17.22; H162 8.25 6.51 17.94; H163 7.87 8.90 17.91; Si164 12.97 6.06 17.93; H165 13.65 5.39 16.79; H166 13.99 6.41 18.95; H167 11.99 5.11 18.53; H168 12.90 9.06 16.97; H169 10.90 8.47 18.16"}, "run_times": ["relaxations with the learned potential PET-MAD and D3(BJ) (158 atoms): 25 s on 8 vCPUs (Intel Xeon).", "r²SCAN+rVV10 relaxation in our DFT code, with the learned potential PET-MAD choosing the steps, 6 runs (158 to 169 atoms): 40 to 212 s each on 16 vCPUs (AMD EPYC).", "r²SCAN+rVV10 single point in our DFT code, with a search for lower electronic states, 9 runs (158 to 169 atoms): 86 to 183 s each on 16 vCPUs (AMD EPYC).", "search for the step's paths with the learned potential PET-MAD and D3(BJ) (169 atoms): 5,921 s on 16 vCPUs (AMD EPYC).", "r²SCAN+rVV10 relaxation of a molecule in our DFT code, with the learned potential PET-MAD choosing the steps (11 atoms): 22 s on 8 vCPUs (AMD EPYC).", "r²SCAN+rVV10 single point of a molecule in our DFT code, with a search for lower electronic states (11 atoms): 31 s on 8 vCPUs (AMD EPYC).", "r²SCAN+rVV10 search for saddles and their ends in our DFT code, with the learned potential PET-MAD choosing the steps (169 atoms): 1,901 s on 16 vCPUs (AMD EPYC).", "rev-vdW-DF2 single point of a molecule in our DFT code, with a search for lower electronic states (11 atoms): 13 s on 8 vCPUs (AMD EPYC).", "RPBE single point of a molecule in our DFT code, with a search for lower electronic states (11 atoms): 8 s on 8 vCPUs (AMD EPYC).", "HSE06-D3(BJ) single point of a molecule in our DFT code, with a search for lower electronic states (11 atoms): 28 s on 8 vCPUs (AMD EPYC).", "ωB97M-V single point of a molecule in our DFT code, with a search for lower electronic states (11 atoms): 118 s on 8 vCPUs (Intel Xeon).", "rev-vdW-DF2 single point in our DFT code, with a search for lower electronic states (158 atoms): 63 s on 16 vCPUs (AMD EPYC).", "RPBE single point in our DFT code, with a search for lower electronic states (158 atoms): 65 s on 16 vCPUs (AMD EPYC).", "HSE06-D3(BJ) single point in our DFT code, with a search for lower electronic states (158 atoms): 22 s on one H200.", "ωB97M-V single point in our DFT code, with a search for lower electronic states (158 atoms): 79 s on one H200.", "rev-vdW-DF2 single points on 3 structures in our DFT code, with a search for lower electronic states (169 atoms): 346 s on 16 vCPUs (Intel Xeon).", "RPBE single points on 3 structures in our DFT code, with a search for lower electronic states (169 atoms): 202 s on 16 vCPUs (AMD EPYC).", "HSE06-D3(BJ) single points on 3 structures in our DFT code, with a search for lower electronic states (169 atoms): 66 s on one H200.", "ωB97M-V single points on 3 structures in our DFT code, with a search for lower electronic states (169 atoms): 218 s on one H200.", "r²SCAN+rVV10 force constants by finite differences in our DFT code, 4 runs (158 to 169 atoms): 364 to 1,476 s each on 16 vCPUs (AMD EPYC).", "r²SCAN+rVV10 force constants by finite differences in our DFT code (11 atoms): 328 s on 8 vCPUs (AMD EPYC)."]}